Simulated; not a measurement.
{"material": "amorphous SiO₂/largely crystalline HfO₂ with an oxide layer of 75% Ti and 25% Ho", "family": "dipole layers between amorphous silica and largely crystalline hafnia", "design": {"dopant": "Ho", "codopant": "Ti", "share": 75}, "added_cations_1e14_per_cm2": {"Ho": 1.81, "Ti": 5.44}, "method": "Learned potentials made this structure. NEP89 quenched the two films, and PET-MAD relaxed them, and then, with every mass set to 25 u, melted the middle of the stack at 5000 K, held it at 3200 K for 4.5 ps, cooled it to 1400 K in 9 ps and then to 100 K, and relaxed it. r²SCAN in our DFT code at 500 eV (PAW, Γ point, dipole correction) then relaxed it for up to 12 steps, towards 0.12 eV/Å. Atoms tagged 0 stayed where the potentials put them, and those tagged 2 moved as one body. The undoped stacks' and crystalline oxides' values were calculated beforehand in our DFT code, with the same PAW files. A threshold shift is the vacuum step of a blank, which is the same stack with a layer of HfO₂, less this stack's. The learned potential is poor for open 4f shells, so it melted Y in place of Ho, and only the DFT relaxation tells the two apart. There Ho is trivalent, with its 4f electrons held in the core, so their levels are left out of the gap.", "check_against_measurements": "This method missed its check: for six elements, differences between mean shifts were 0.32 V off, where 0.25 was allowed and predicting no change gives 0.44. That supports a large change's direction, and not its size. The other quantities are unchecked. No measured shift was compared for Ho. Measured with Ti alone, in other stacks: about +0.25 V for 1 nm of its oxide (Maeng et al., Applied Physics Letters 96, 082905, 2010).", "limits": "There is no silicon channel, gate metal or fixed charge, and the layer was put at the interface by hand. The potentials have no explicit long-range electrostatics. PET-MAD's energies favour large dipoles more than r²SCAN's do, so it probably exaggerates differences between layers. The slab's free faces can set its gap. The melt's height is fixed by an assumed volume for each oxide, which the added thickness mostly repeats.", "note": "This is one small glass. Its step scatters from glass to glass by 0.6 to 1.2 V, depending on the layer, so only the mean of many is a prediction. A state's shares are as our DFT code divides it among the atoms, and another division would give other shares.", "caution": "Some of these results are doubtful; see the notes after them.", "zero_of_the_shifts": "The blank only adds HfO₂ to HfO₂, which should shift nothing, yet its vacuum step lies 0.26 ± 0.05 V from that of the stack with no layer, for an unknown cause. So the zero of these shifts is unsure by about that much, and those from the blank were mostly more negative than the measured ones. This layer's mean shift is negative from the blank and positive from the stack with no layer, so the calculation doesn't show which way it moves a threshold.", "threshold_shift_of_all_cells_V": {"mean": -0.212, "standard_error": 0.063, "cells": 127, "mean_from_the_stack_with_no_layer": 0.057}, "r2SCAN": {"vacuum_step_hafnia_less_silica_eV": -0.3, "slab_gap_eV": 2.394, "highest_filled_state_shares": {"O": 0.95, "Si": 0.0, "Hf": 0.05, "Ti": 0.0, "Ho": 0.0}, "lowest_empty_state_shares": {"O": 0.21, "Si": 0.01, "Hf": 0.01, "Ti": 0.77, "Ho": 0.0}, "threshold_shift_V": -0.991, "largest_force_left_eV_per_angstrom": 0.092, "dopants": {"Ho": {"effective_coordination_number": 4.61, "oxygen_bond_angstrom": 2.26, "share_of_its_oxygens_on_Si": 0.18, "share_of_its_oxygens_on_Hf": 0.73}, "Ti": {"effective_coordination_number": 3.9, "oxygen_bond_angstrom": 1.836, "share_of_its_oxygens_on_Si": 0.19, "share_of_its_oxygens_on_Hf": 0.62}}, "Si_O_Si_bridges": 45, "oxygens_on_one_Si": 6, "O_O_bonds": 0}, "structure_from_the_learned_potentials": {"cell_angstrom": [10.5, 10.5, 29.0], "elements": "O Si O Si O O O Si Si Si Si O O O O O O O Si O O O O O O O O Si Si O O O Si Si Si Si O O O O O Si O Si Si O O Si O O O Si Si Si O O Si O O O O O O O O O O Si Si O O Si O O O Hf Hf O O O O Hf Hf O O Hf O O O Hf Hf O Hf O O O O O O Hf Hf Hf O Hf Hf O O O O O O O O O Hf Hf Hf O O O O Hf Hf O O O Hf O O Hf O Hf Hf O Hf O O O O Hf O O O O O O O Ti Ti O O O O O Ti Ho Ti Ti Ti O Ho O O O O O O", "tags": "00011100100010000111001100100010110000110000111000011111110011111011111012211122112222122111112111222211121111111112222122222211112121212212222211111111111111111111111", "positions_angstrom": [[5.39, 8.342, 5.834], [2.246, 3.444, 5.918], [2.34, 6.485, 7.902], [2.577, 8.85, 11.39], [9.029, 5.241, 10.658], [6.124, 9.31, 12.743], [1.194, 2.421, 5.2], [0.856, 8.887, 6.416], [7.747, 4.452, 10.072], [4.861, 2.137, 6.532], [2.404, 6.354, 6.273], [0.125, 1.775, 7.525], [9.556, 9.726, 10.694], [1.341, 10.381, 5.979], [5.27, 7.155, 8.149], [6.27, 3.005, 6.544], [5.158, 4.375, 8.392], [2.887, 3.718, 9.69], [1.836, 1.212, 11.138], [5.679, 6.735, 12.98], [3.773, 2.955, 5.625], [7.704, 4.504, 8.428], [8.783, 1.144, 12.249], [3.801, 4.91, 11.753], [3.962, 6.274, 5.904], [1.108, 8.76, 8.014], [2.579, 8.011, 10.023], [6.443, 4.4, 7.397], [5.823, 9.786, 6.447], [7.312, 9.922, 5.858], [7.314, 0.4, 10.182], [1.628, 7.661, 5.678], [5.571, 5.507, 14.082], [5.319, 4.27, 11.597], [0.986, 2.712, 8.505], [5.941, 8.342, 9.005], [6.418, 5.698, 6.405], [5.719, 9.681, 8.076], [2.817, 10.445, 11.022], [1.219, 8.6, 12.207], [4.353, 1.982, 8.083], [0.433, 1.247, 6.022], [5.031, 0.62, 5.974], [8.786, 10.09, 6.411], [9.792, 10.381, 12.223], [5.403, 8.105, 10.51], [3.75, 8.39, 12.365], [1.553, 7.498, 8.915], [9.752, 8.802, 6.148], [9.444, 0.815, 5.559], [1.853, 4.984, 5.582], [2.545, 4.04, 11.253], [0.055, 5.169, 10.165], [5.305, 8.062, 12.131], [0.769, 0.76, 12.311], [2.448, 2.525, 11.955], [7.522, 1.532, 11.323], [2.008, 1.268, 17.44], [0.121, 3.906, 9.152], [8.699, 10.322, 8.027], [7.574, 8.395, 9.29], [6.433, 5.121, 10.772], [5.742, 4.147, 13.153], [0.356, 6.628, 9.551], [1.306, 1.644, 9.709], [2.088, 3.343, 7.516], [1.149, 4.832, 11.345], [8.351, 9.815, 9.538], [4.352, 3.212, 9.15], [5.07, 2.962, 10.604], [6.296, 1.571, 12.379], [5.295, 6.881, 6.547], [4.66, 5.656, 17.505], [7.754, 0.617, 23.796], [7.426, 9.367, 21.982], [5.265, 5.911, 19.486], [7.279, 9.407, 19.448], [5.211, 9.289, 18.683], [10.195, 0.622, 23.745], [4.897, 9.373, 21.786], [10.403, 2.523, 18.422], [10.381, 6.225, 16.498], [1.064, 4.117, 22.271], [2.503, 4.116, 23.798], [4.944, 7.622, 23.744], [8.9, 5.867, 23.371], [5.035, 1.565, 17.359], [7.754, 4.117, 23.8], [2.177, 2.367, 21.984], [8.938, 2.292, 19.735], [8.679, 6.03, 19.811], [7.292, 2.379, 18.745], [3.684, 7.156, 16.23], [1.438, 4.194, 20.162], [2.504, 0.616, 23.797], [8.879, 8.131, 19.61], [6.262, 0.505, 20.261], [1.852, 3.874, 17.524], [7.426, 2.368, 21.984], [3.648, 5.866, 23.372], [3.649, 9.365, 23.371], [6.314, 4.118, 22.273], [9.89, 1.522, 15.86], [1.739, 6.007, 19.224], [0.03, 9.426, 19.541], [2.176, 9.367, 21.983], [3.81, 3.366, 18.934], [5.926, 4.158, 20.199], [6.377, 7.524, 20.2], [10.217, 5.922, 18.536], [10.14, 4.375, 15.978], [8.879, 0.187, 19.708], [7.169, 5.901, 18.393], [0.937, 7.59, 20.196], [5.423, 2.229, 19.45], [1.063, 0.617, 22.272], [8.9, 2.368, 23.373], [10.195, 4.122, 23.742], [10.149, 2.374, 21.787], [3.512, 6.974, 19.61], [7.755, 7.617, 23.797], [1.064, 7.617, 22.269], [8.899, 9.367, 23.372], [2.504, 7.616, 23.796], [10.148, 9.376, 21.786], [10.148, 5.876, 21.786], [3.732, 9.482, 19.931], [2.096, 9.344, 18.783], [0.943, 0.718, 20.192], [5.464, 10.182, 16.841], [2.176, 5.866, 21.983], [1.985, 2.389, 19.266], [6.314, 7.617, 22.272], [3.598, 0.927, 19.812], [6.313, 0.616, 22.271], [5.677, 7.881, 16.248], [7.427, 5.866, 21.985], [10.195, 7.622, 23.742], [3.875, 0.759, 13.925], [3.649, 2.366, 23.373], [4.899, 2.373, 21.789], [4.944, 4.121, 23.744], [4.945, 0.619, 23.744], [4.898, 5.876, 21.788], [1.884, 6.651, 17.19], [0.019, 9.535, 17.393], [7.833, 2.927, 10.587], [2.118, 1.187, 14.087], [1.846, 10.052, 17.067], [6.783, 5.483, 15.158], [7.396, 9.84, 17.479], [1.463, 10.208, 15.002], [8.574, 7.211, 16.503], [3.552, 9.313, 16.572], [6.921, 6.57, 16.629], [8.953, 10.123, 15.838], [0.384, 2.827, 16.597], [1.107, 8.462, 14.071], [5.658, 0.357, 13.548], [2.027, 2.56, 15.128], [3.797, 3.6, 16.751], [2.611, 7.726, 14.656], [8.745, 4.18, 20.291], [9.685, 9.588, 13.613], [6.548, 0.19, 15.098], [0.049, 7.281, 14.809], [4.193, 5.503, 14.951]]}, "structure_after_r2SCAN": {"cell_angstrom": [10.5, 10.5, 29.0], "elements": "O Si O Si O O O Si Si Si Si O O O O O O O Si O O O O O O O O Si Si O O O Si Si Si Si O O O O O Si O Si Si O O Si O O O Si Si Si O O Si O O O O O O O O O O Si Si O O Si O O O Hf Hf O O O O Hf Hf O O Hf O O O Hf Hf O Hf O O O O O O Hf Hf Hf O Hf Hf O O O O O O O O O Hf Hf Hf O O O O Hf Hf O O O Hf O O Hf O Hf Hf O Hf O O O O Hf O O O O O O O Ti Ti O O O O O Ti Ho Ti Ti Ti O Ho O O O O O O", "tags": "00011100100010000111001100100010110000110000111000011111110011111011111012211122112222122111112111222211121111111112222122222211112121212212222211111111111111111111111", "positions_angstrom": [[5.39, 8.342, 5.834], [2.246, 3.444, 5.918], [2.34, 6.485, 7.902], [2.582, 8.88, 11.36], [9.021, 5.24, 10.653], [6.137, 9.346, 12.707], [1.194, 2.421, 5.2], [0.856, 8.887, 6.416], [7.737, 4.46, 10.067], [4.861, 2.137, 6.532], [2.404, 6.354, 6.273], [0.125, 1.775, 7.525], [9.547, 9.741, 10.661], [1.341, 10.381, 5.979], [5.27, 7.155, 8.149], [6.27, 3.005, 6.544], [5.158, 4.375, 8.392], [2.877, 3.726, 9.678], [1.857, 1.222, 11.105], [5.652, 6.762, 12.932], [3.773, 2.955, 5.625], [7.704, 4.504, 8.428], [8.809, 1.217, 12.157], [3.788, 4.945, 11.716], [3.962, 6.274, 5.904], [1.108, 8.76, 8.014], [2.591, 8.013, 10.008], [6.443, 4.4, 7.397], [5.823, 9.786, 6.447], [7.312, 9.922, 5.858], [7.287, 0.387, 10.162], [1.628, 7.661, 5.678], [5.503, 5.562, 14.055], [5.302, 4.287, 11.594], [0.986, 2.712, 8.505], [5.941, 8.342, 9.005], [6.418, 5.698, 6.405], [5.719, 9.681, 8.076], [2.844, 10.466, 10.977], [1.196, 8.675, 12.134], [4.353, 1.982, 8.083], [0.433, 1.247, 6.022], [5.031, 0.62, 5.974], [8.786, 10.09, 6.411], [9.786, 10.434, 12.169], [5.394, 8.127, 10.495], [3.75, 8.442, 12.342], [1.553, 7.498, 8.915], [9.752, 8.802, 6.148], [9.444, 0.815, 5.559], [1.853, 4.984, 5.582], [2.539, 4.061, 11.24], [0.046, 5.171, 10.164], [5.303, 8.105, 12.115], [0.764, 0.795, 12.244], [2.444, 2.541, 11.934], [7.515, 1.551, 11.271], [1.883, 1.442, 17.313], [0.121, 3.906, 9.152], [8.699, 10.322, 8.027], [7.574, 8.385, 9.269], [6.428, 5.121, 10.771], [5.688, 4.18, 13.156], [0.354, 6.627, 9.54], [1.332, 1.639, 9.676], [2.088, 3.343, 7.516], [1.138, 4.838, 11.34], [8.336, 9.812, 9.529], [4.344, 3.217, 9.148], [5.05, 2.977, 10.602], [6.302, 1.634, 12.324], [5.295, 6.881, 6.547], [4.545, 5.83, 17.397], [7.663, 0.868, 23.657], [7.335, 9.618, 21.844], [5.168, 6.149, 19.364], [7.18, 9.64, 19.328], [5.1, 9.529, 18.568], [10.104, 0.872, 23.606], [4.806, 9.624, 21.647], [10.285, 2.751, 18.266], [10.285, 6.364, 16.398], [0.972, 4.367, 22.132], [2.412, 4.366, 23.659], [4.853, 7.872, 23.606], [8.808, 6.118, 23.232], [4.927, 1.75, 17.208], [7.663, 4.367, 23.661], [2.085, 2.617, 21.844], [8.839, 2.533, 19.6], [8.581, 6.263, 19.716], [7.204, 2.62, 18.592], [3.602, 7.309, 16.168], [1.352, 4.427, 20.01], [2.413, 0.866, 23.658], [8.781, 8.364, 19.487], [6.165, 0.753, 20.118], [1.753, 4.013, 17.338], [7.335, 2.619, 21.845], [3.557, 6.117, 23.233], [3.558, 9.616, 23.232], [6.222, 4.369, 22.134], [9.836, 1.633, 15.711], [1.623, 6.259, 19.123], [-0.08, 9.667, 19.419], [2.085, 9.618, 21.844], [3.714, 3.574, 18.764], [5.818, 4.398, 20.058], [6.273, 7.765, 20.068], [10.107, 6.131, 18.427], [10.026, 4.534, 15.835], [8.776, 0.424, 19.567], [7.066, 6.15, 18.29], [0.834, 7.838, 20.066], [5.34, 2.469, 19.304], [0.971, 0.868, 22.133], [8.809, 2.618, 23.234], [10.104, 4.373, 23.603], [10.058, 2.625, 21.648], [3.413, 7.2, 19.448], [7.663, 7.867, 23.658], [0.972, 7.868, 22.13], [8.808, 9.617, 23.233], [2.412, 7.866, 23.656], [10.056, 9.627, 21.647], [10.056, 6.126, 21.647], [3.623, 9.744, 19.823], [1.997, 9.572, 18.676], [0.842, 0.966, 20.05], [5.357, 10.366, 16.726], [2.085, 6.116, 21.844], [1.892, 2.614, 19.114], [6.222, 7.868, 22.132], [3.498, 1.17, 19.688], [6.222, 0.867, 22.132], [5.588, 8.048, 16.118], [7.335, 6.117, 21.846], [10.104, 7.873, 23.603], [3.857, 0.85, 13.868], [3.558, 2.617, 23.234], [4.807, 2.623, 21.65], [4.853, 4.372, 23.605], [4.853, 0.869, 23.604], [4.806, 6.126, 21.649], [1.769, 6.829, 17.082], [-0.08, 9.7, 17.265], [7.82, 2.919, 10.495], [2.104, 1.321, 14.005], [1.746, 10.223, 16.951], [6.712, 5.58, 15.124], [7.3, 10.026, 17.352], [1.425, 10.344, 14.89], [8.499, 7.412, 16.355], [3.455, 9.466, 16.47], [6.854, 6.768, 16.523], [8.866, 10.255, 15.744], [0.282, 2.984, 16.453], [1.063, 8.582, 14.01], [5.621, 0.419, 13.466], [1.996, 2.72, 14.992], [3.712, 3.783, 16.611], [2.569, 7.839, 14.556], [8.635, 4.412, 20.186], [9.637, 9.683, 13.567], [6.502, 0.323, 14.999], [-0.002, 7.403, 14.715], [4.107, 5.589, 14.882]]}, "notes_on_the_results": {"known_limit": "Where our DFT code holds a lanthanide's 4f shell in the core, it uses pslibrary's PAW files with an added f projector. That projector was set by agreement with VASP, so a repeat in VASP isn't wholly independent. "}, "run_times": ["melt and quench of 2 cells with the learned potential PET-MAD, 64 runs (167 atoms): 1,998 to 6,622 s each on 4 vCPUs (AMD EPYC, Intel Xeon).", "r²SCAN relaxation in our DFT code, 128 runs (167 atoms): 124 to 1,223 s each on 16 vCPUs (AMD EPYC, Intel Xeon).", "HSE06 single point in our DFT code, 4 runs (167 atoms): 518 to 1,206 s each on 16 vCPUs (AMD EPYC, Intel Xeon)."]}